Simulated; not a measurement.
{"material": "amorphous SiO₂/largely crystalline HfO₂ with an oxide layer of 50% Dy and 50% W", "family": "dipole layers between amorphous silica and largely crystalline hafnia", "design": {"dopant": "Dy", "codopant": "W", "share": 50}, "added_cations_1e14_per_cm2": {"Dy": 3.63, "W": 3.63}, "method": "Learned potentials made this structure. NEP89 quenched the two films, and PET-MAD relaxed them, and then, with every mass set to 25 u, melted the middle of the stack at 5000 K, held it at 3200 K for 4.5 ps, cooled it to 1400 K in 9 ps and then to 100 K, and relaxed it. r²SCAN in our DFT code at 500 eV (PAW, Γ point, dipole correction) then relaxed it for up to 12 steps, towards 0.12 eV/Å. Atoms tagged 0 stayed where the potentials put them, and those tagged 2 moved as one body. The undoped stacks' and crystalline oxides' values were calculated beforehand in our DFT code, with the same PAW files. A threshold shift is the vacuum step of a blank, which is the same stack with a layer of HfO₂, less this stack's. The learned potential is poor for open 4f shells, so it melted Y in place of Dy, and only the DFT relaxation tells the two apart. There Dy is trivalent, with its 4f electrons held in the core, so their levels are left out of the gap.", "check_against_measurements": "This method missed its check: for six elements, differences between mean shifts were 0.32 V off, where 0.25 was allowed and predicting no change gives 0.44. That supports a large change's direction, and not its size. The other quantities are unchecked. Measured with Dy alone, in other stacks: about −0.25 V from a 1 nm cap, of which an unknown share reached the interface (Van Elshocht et al., Journal of Vacuum Science and Technology B 27, 209, 2009). No measured shift was compared for W.", "limits": "There is no silicon channel, gate metal or fixed charge, and the layer was put at the interface by hand. The potentials have no explicit long-range electrostatics. PET-MAD's energies favour large dipoles more than r²SCAN's do, so it probably exaggerates differences between layers. The slab's free faces can set its gap. The melt's height is fixed by an assumed volume for each oxide, which the added thickness mostly repeats.", "note": "This is one small glass. Its step scatters from glass to glass by 0.6 to 1.2 V, depending on the layer, so only the mean of many is a prediction. A state's shares are as our DFT code divides it among the atoms, and another division would give other shares.", "caution": "Some of these results are doubtful; see the notes after them.", "zero_of_the_shifts": "The blank only adds HfO₂ to HfO₂, which should shift nothing, yet its vacuum step lies 0.26 ± 0.05 V from that of the stack with no layer, for an unknown cause. So the zero of these shifts is unsure by about that much, and those from the blank were mostly more negative than the measured ones.", "threshold_shift_of_all_cells_V": {"mean": -0.297, "standard_error": 0.073, "cells": 128, "mean_from_the_stack_with_no_layer": -0.032}, "r2SCAN": {"vacuum_step_hafnia_less_silica_eV": -1.734, "slab_gap_eV": 3.103, "highest_filled_state_shares": {"O": 0.94, "Si": 0.0, "Hf": 0.05, "Dy": 0.01, "W": 0.0}, "lowest_empty_state_shares": {"O": 0.39, "Si": 0.01, "Hf": 0.04, "Dy": 0.01, "W": 0.55}, "threshold_shift_V": 0.727, "largest_force_left_eV_per_angstrom": 0.075, "dopants": {"Dy": {"effective_coordination_number": 5.18, "oxygen_bond_angstrom": 2.258, "share_of_its_oxygens_on_Si": 0.46, "share_of_its_oxygens_on_Hf": 0.71}, "W": {"effective_coordination_number": 4.41, "oxygen_bond_angstrom": 1.833, "share_of_its_oxygens_on_Si": 0.16, "share_of_its_oxygens_on_Hf": 0.63}}, "Si_O_Si_bridges": 40, "oxygens_on_one_Si": 16, "O_O_bonds": 0}, "structure_from_the_learned_potentials": {"cell_angstrom": [10.5, 10.5, 30.0], "elements": "O Si O Si O O O O O O Si O Si O O O O Si O Si O O O Si O O Si O O O O Si Si Si O O Si O Si O O O O O O O Si Si Si O Si O Si Si O Si O O O O Si O Si Si O O O O O O Si O O Hf O O Hf Hf Hf Hf O Hf O O Hf O Hf Hf Hf Hf O Hf O O O Hf O O Hf Hf O O O O O O O O O O O Hf Hf O O O O O Hf O Hf Hf O Hf Hf O O O Hf O O O O O O O Hf O O O O O O O O Dy Dy O O O O O O W O Dy O O O O W W O W O O O O Dy O", "tags": "01110011101001001010010001100110000011100011000111010000011110111111101121121222211212222111122112211222212212121121222121121112222112111112121111111111111111111111111111", "positions_angstrom": [[3.092, 1.121, 7.633], [10.238, 8.362, 11.619], [3.168, 5.74, 10.368], [5.142, 9.145, 11.94], [2.183, 6.984, 5.842], [3.866, 6.94, 7.882], [1.866, 10.356, 9.732], [10.451, 7.168, 10.55], [1.515, 2.572, 14.305], [9.058, 6.115, 8.551], [2.294, 10.146, 11.282], [5.565, 9.463, 7.475], [1.804, 0.98, 8.598], [9.882, 2.39, 10.096], [3.583, 2.873, 5.819], [0.832, 9.074, 6.48], [1.812, 2.4, 9.452], [8.568, 6.41, 7.041], [1.193, 9.093, 11.818], [7.041, 9.083, 8.036], [3.903, 4.361, 8.116], [9.488, 3.199, 15.0], [1.005, 6.893, 8.153], [4.42, 4.039, 6.602], [9.868, 6.897, 6.151], [5.428, 7.592, 11.475], [6.374, 8.075, 19.851], [9.535, 0.22, 5.472], [8.294, 2.97, 8.102], [8.492, 0.911, 12.66], [3.839, 9.641, 11.142], [8.001, 0.454, 6.005], [0.483, 0.132, 6.207], [3.167, 1.306, 6.028], [6.786, 10.088, 5.267], [8.024, 4.979, 6.418], [0.705, 3.291, 10.22], [5.576, 6.017, 9.423], [7.442, 4.808, 11.665], [7.524, 7.674, 7.282], [7.779, 2.079, 5.826], [0.487, 0.898, 7.654], [6.901, 8.507, 9.552], [7.727, 1.041, 10.088], [7.997, 10.326, 7.534], [5.934, 3.531, 6.808], [3.774, 6.914, 6.238], [8.342, 2.509, 9.674], [1.613, 3.808, 13.213], [9.871, 7.686, 13.053], [7.532, 3.424, 6.75], [3.211, 3.818, 13.044], [3.947, 5.738, 8.989], [5.308, 9.598, 5.878], [4.627, 8.132, 5.526], [0.841, 7.464, 6.63], [4.285, 0.281, 5.46], [7.651, 3.676, 10.541], [6.501, 9.963, 11.82], [9.074, 9.39, 11.126], [7.973, 0.08, 11.404], [4.343, 5.45, 5.774], [0.017, 6.23, 9.251], [6.447, 7.084, 10.251], [8.524, 4.618, 12.888], [5.983, 4.732, 12.276], [0.901, 3.575, 11.806], [0.513, 4.733, 9.542], [6.823, 6.795, 18.94], [1.712, 0.873, 5.395], [8.41, 4.347, 14.477], [7.659, 6.298, 10.989], [3.64, 3.086, 22.726], [5.765, 5.034, 18.895], [10.388, 1.975, 20.425], [8.84, 8.333, 24.681], [9.408, 7.27, 20.523], [10.137, 3.082, 24.309], [2.226, 8.334, 23.208], [4.889, 3.082, 24.31], [6.36, 10.082, 22.919], [5.707, 10.245, 17.238], [10.052, 8.205, 16.092], [8.889, 6.581, 22.723], [9.669, 0.179, 20.764], [8.84, 1.335, 24.681], [10.137, 6.581, 24.309], [10.138, 10.081, 24.31], [7.474, 1.332, 23.205], [6.792, 2.099, 19.796], [9.686, 5.336, 20.048], [0.434, 3.743, 19.85], [6.337, 0.902, 15.657], [8.889, 10.081, 22.724], [3.591, 8.335, 24.684], [5.988, 2.84, 16.426], [4.201, 6.614, 14.471], [3.59, 4.839, 24.685], [2.224, 4.835, 23.209], [3.282, 6.514, 20.564], [2.539, 8.305, 21.059], [0.781, 4.832, 24.731], [3.59, 1.335, 24.683], [8.84, 4.834, 24.682], [1.112, 6.584, 22.92], [2.604, 4.398, 16.763], [8.89, 3.082, 22.722], [6.034, 8.331, 24.729], [6.056, 9.525, 19.168], [6.362, 3.082, 22.92], [9.312, 7.66, 18.531], [4.888, 10.081, 24.31], [0.106, 6.877, 14.662], [1.327, 1.937, 16.8], [6.033, 1.332, 24.732], [9.379, 0.228, 16.191], [1.111, 3.082, 22.922], [1.112, 10.084, 22.921], [7.475, 4.832, 23.205], [7.842, 1.041, 21.05], [2.224, 1.334, 23.209], [3.587, 3.048, 20.682], [10.448, 8.82, 20.861], [7.474, 8.333, 23.206], [0.69, 3.618, 16.068], [2.278, 3.13, 19.132], [1.575, 6.37, 19.124], [3.64, 10.084, 22.725], [4.888, 6.582, 24.309], [6.36, 6.582, 22.918], [3.64, 6.585, 22.725], [5.056, 1.644, 20.546], [3.971, 6.106, 18.479], [0.782, 8.333, 24.733], [7.426, 9.018, 16.936], [10.224, 3.811, 17.933], [3.096, 2.175, 17.517], [6.918, 4.531, 17.254], [7.124, 3.995, 19.972], [0.782, 1.332, 24.733], [7.606, 8.216, 20.955], [6.033, 4.831, 24.731], [6.779, 1.552, 17.906], [0.971, 5.036, 14.103], [4.954, 7.787, 20.55], [8.242, 1.316, 14.645], [3.869, 10.077, 20.503], [4.812, 3.298, 18.185], [7.077, 3.442, 14.81], [8.826, 5.701, 15.284], [2.345, 0.895, 12.346], [4.602, 8.961, 13.467], [2.654, 7.574, 16.649], [3.628, 8.226, 14.866], [4.82, 1.379, 13.278], [8.892, 5.6, 17.698], [4.735, 8.828, 16.21], [1.892, 7.923, 14.334], [4.067, 2.384, 15.689], [0.584, 5.841, 16.617], [2.312, 6.078, 17.507], [9.14, 9.301, 17.244], [2.551, 1.303, 21.125], [3.261, 1.464, 13.956], [2.101, 4.728, 21.103], [3.01, 10.456, 14.841], [9.321, 10.259, 18.82], [3.95, 0.444, 18.103], [4.162, 5.619, 12.305], [4.653, 4.838, 20.628]]}, "structure_after_r2SCAN": {"cell_angstrom": [10.5, 10.5, 30.0], "elements": "O Si O Si O O O O O O Si O Si O O O O Si O Si O O O Si O O Si O O O O Si Si Si O O Si O Si O O O O O O O Si Si Si O Si O Si Si O Si O O O O Si O Si Si O O O O O O Si O O Hf O O Hf Hf Hf Hf O Hf O O Hf O Hf Hf Hf Hf O Hf O O O Hf O O Hf Hf O O O O O O O O O O O Hf Hf O O O O O Hf O Hf Hf O Hf Hf O O O Hf O O O O O O O Hf O O O O O O O O Dy Dy O O O O O O W O Dy O O O O W W O W O O O O Dy O", "tags": "01110011101001001010010001100110000011100011000111010000011110111111101121121222211212222111122112211222212212121121222121121112222112111112121111111111111111111111111111", "positions_angstrom": [[3.092, 1.121, 7.633], [10.209, 8.357, 11.591], [3.14, 5.751, 10.35], [5.123, 9.128, 11.936], [2.183, 6.984, 5.842], [3.866, 6.94, 7.882], [1.868, 10.34, 9.709], [10.455, 7.151, 10.548], [1.493, 2.572, 14.253], [9.058, 6.115, 8.551], [2.27, 10.134, 11.261], [5.565, 9.463, 7.475], [1.804, 0.98, 8.598], [9.853, 2.389, 10.104], [3.583, 2.873, 5.819], [0.832, 9.074, 6.48], [1.796, 2.391, 9.452], [8.568, 6.41, 7.041], [1.145, 9.112, 11.802], [7.041, 9.083, 8.036], [3.903, 4.361, 8.116], [9.439, 3.142, 14.901], [1.005, 6.893, 8.153], [4.42, 4.039, 6.602], [9.868, 6.897, 6.151], [5.415, 7.578, 11.473], [6.187, 8.026, 19.815], [9.535, 0.22, 5.472], [8.294, 2.97, 8.102], [8.489, 0.867, 12.633], [3.806, 9.602, 11.151], [8.001, 0.454, 6.005], [0.483, 0.132, 6.207], [3.167, 1.306, 6.028], [6.786, 10.088, 5.267], [8.024, 4.979, 6.418], [0.682, 3.283, 10.2], [5.565, 6.0, 9.431], [7.398, 4.788, 11.629], [7.524, 7.674, 7.282], [7.779, 2.079, 5.826], [0.487, 0.898, 7.654], [6.88, 8.496, 9.546], [7.704, 1.027, 10.068], [7.997, 10.326, 7.534], [5.934, 3.531, 6.808], [3.774, 6.914, 6.238], [8.318, 2.496, 9.664], [1.598, 3.812, 13.176], [9.819, 7.688, 13.022], [7.532, 3.424, 6.75], [3.197, 3.802, 13.004], [3.947, 5.738, 8.989], [5.308, 9.598, 5.878], [4.627, 8.132, 5.526], [0.841, 7.464, 6.63], [4.285, 0.281, 5.46], [7.591, 3.654, 10.51], [6.476, 9.953, 11.794], [9.042, 9.364, 11.068], [7.951, 0.057, 11.373], [4.343, 5.45, 5.774], [0.018, 6.222, 9.242], [6.432, 7.079, 10.247], [8.489, 4.573, 12.835], [5.95, 4.721, 12.267], [0.887, 3.579, 11.777], [0.503, 4.722, 9.518], [6.666, 6.75, 18.92], [1.712, 0.873, 5.395], [8.358, 4.299, 14.415], [7.64, 6.282, 10.975], [3.425, 2.998, 22.68], [5.648, 4.972, 18.875], [10.203, 1.914, 20.344], [8.626, 8.244, 24.635], [9.189, 7.185, 20.475], [9.922, 2.993, 24.263], [2.011, 8.245, 23.162], [4.674, 2.993, 24.264], [6.146, 9.993, 22.872], [5.607, 10.214, 17.209], [9.92, 8.127, 16.076], [8.675, 6.492, 22.677], [9.498, 0.106, 20.73], [8.625, 1.246, 24.634], [9.922, 6.492, 24.262], [9.924, 9.992, 24.264], [7.259, 1.243, 23.159], [6.621, 2.044, 19.782], [9.548, 5.279, 19.947], [0.274, 3.67, 19.751], [6.25, 0.88, 15.636], [8.674, 9.992, 22.677], [3.376, 8.246, 24.638], [5.917, 2.807, 16.394], [4.089, 6.62, 14.407], [3.376, 4.75, 24.639], [2.01, 4.746, 23.163], [3.103, 6.44, 20.514], [2.348, 8.224, 21.019], [0.567, 4.743, 24.685], [3.376, 1.246, 24.637], [8.626, 4.745, 24.636], [0.897, 6.495, 22.874], [2.52, 4.356, 16.711], [8.676, 2.994, 22.676], [5.819, 8.242, 24.683], [5.881, 9.48, 19.141], [6.148, 2.993, 22.874], [9.152, 7.615, 18.503], [4.674, 9.992, 24.264], [0.059, 6.878, 14.62], [1.233, 1.898, 16.711], [5.818, 1.243, 24.686], [9.258, 0.167, 16.153], [0.897, 2.994, 22.876], [0.897, 9.995, 22.875], [7.26, 4.743, 23.159], [7.663, 0.956, 21.004], [2.009, 1.245, 23.163], [3.398, 2.969, 20.647], [10.23, 8.722, 20.846], [7.259, 8.244, 23.16], [0.608, 3.59, 15.997], [2.135, 3.052, 19.066], [1.453, 6.318, 19.046], [3.425, 9.994, 22.679], [4.673, 6.492, 24.263], [6.146, 6.493, 22.872], [3.426, 6.496, 22.679], [4.872, 1.582, 20.489], [3.858, 6.047, 18.413], [0.568, 8.244, 24.687], [7.298, 8.966, 16.911], [10.102, 3.763, 17.836], [2.993, 2.154, 17.432], [6.861, 4.475, 17.275], [6.929, 3.933, 20.04], [0.568, 1.243, 24.687], [7.397, 8.16, 20.933], [5.818, 4.742, 24.685], [6.672, 1.511, 17.896], [0.951, 5.044, 14.054], [4.76, 7.728, 20.495], [8.166, 1.278, 14.61], [3.678, 10.005, 20.464], [4.714, 3.265, 18.111], [7.027, 3.41, 14.789], [8.759, 5.643, 15.233], [2.323, 0.908, 12.293], [4.614, 8.959, 13.471], [2.561, 7.558, 16.59], [3.548, 8.245, 14.82], [4.796, 1.368, 13.227], [8.81, 5.589, 17.596], [4.645, 8.787, 16.187], [1.805, 7.969, 14.296], [4.0, 2.384, 15.62], [0.504, 5.797, 16.555], [2.219, 6.047, 17.44], [9.014, 9.248, 17.216], [2.355, 1.212, 21.071], [3.235, 1.467, 13.898], [1.9, 4.641, 21.051], [2.977, 10.443, 14.768], [9.189, 10.203, 18.792], [3.84, 0.428, 18.009], [4.13, 5.614, 12.277], [4.453, 4.762, 20.567]]}, "notes_on_the_results": {"known_limit": "Where our DFT code holds a lanthanide's 4f shell in the core, it uses pslibrary's PAW files with an added f projector. That projector was set by agreement with VASP, so a repeat in VASP isn't wholly independent. "}, "run_times": ["melt and quench of 2 cells with the learned potential PET-MAD, 64 runs (170 atoms): 2,054 to 5,430 s each on 4 vCPUs (AMD EPYC, Intel Xeon).", "r²SCAN relaxation in our DFT code, 128 runs (170 atoms): 115 to 960 s each on 16 vCPUs (AMD EPYC, Intel Xeon).", "HSE06 single point in our DFT code, 4 runs (170 atoms): 704 to 1,156 s each on 16 vCPUs (AMD EPYC, Intel Xeon)."]}